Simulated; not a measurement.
{"formula": "CaZnOSe", "space_group": "P6_3mc", "property": "phonon spectrum", "method": {"name": "harmonic phonons by finite displacements in r²SCAN", "program": "The DFT code for the forces and phonopy 4.13 for the interpolation, with our own scripts for the force constants and sums", "known_error": "In our tests of r²SCAN on insulators without moments, the highest optical frequency at Γ, without any longitudinal shift, was typically 1.3% from the measured one (91 crystals) and the entropy at 298 K 1.2% (62), with nine in ten within about 6 and 4%, but one soft polar mode was 30% too low."}, "notes": ["The force constants are from frozen waves at 8 distinct wavevectors, on a superlattice that is at least 15 Å across.", "The LO–TO splitting is from Born charges and ε∞ found by perturbation theory with r²SCAN.", "The sums over the modes are given whether or not the crystal survives to each temperature, and leave out anharmonicity and thermal expansion.", "An instability between the calculated wavevectors could be missed, as could a weak one to a uniform strain.", "The Debye temperature is that of a Debye spectrum with the same mean frequency, and can lie far from the usual one, which rests on the sound waves.", "The dispersion's lines are in the reciprocal axes of the conventional cell, and run from Γ up to the wave that doubles the primitive cell. A point with * is interpolated, which is least sure for the lowest branches, and can make a real mode imaginary. At ζ = 0 the longitudinal modes have their shift for that direction.", "The remaining notes are on the crystal's structure and ground state.", "The gap in r²SCAN is typically 20 to 30% too narrow, by our tests."], "values": {"has_imaginary_modes": false, "highest_frequency_cm-1": 606, "optical_frequencies_at_gamma_cm-1": [56, 56, 95, 95, 105, 111, 111, 151, 161, 186, 186, 186, 186, 227, 246, 336, 336, 338, 338, 526, 606], "frequencies_at_zone_boundary_cm-1": {"A": [36, 36, 36, 36, 65, 65, 105, 105, 105, 105, 184, 184, 186, 186, 186, 186, 245, 245, 337, 337, 337, 337, 606, 606], "M": [68, 71, 75, 91, 101, 111, 150, 156, 156, 158, 186, 195, 195, 202, 217, 219, 282, 285, 322, 322, 378, 395, 519, 520], "L": [70, 70, 83, 83, 107, 107, 154, 154, 156, 156, 191, 191, 195, 195, 220, 220, 282, 282, 322, 322, 388, 388, 519, 519]}, "dispersion_cm-1": {"(ζ, 0, 0)": {"ζ = 0": [0, 0, 0, 56, 56, 95, 95, 105, 111, 113, 151, 161, 186, 186, 186, 214, 227, 246, 336, 338, 338, 418, 526, 606], "ζ = 1/8*": [33, 34, 60, 62, 69, 91, 105, 117, 130, 133, 150, 155, 187, 188, 195, 215, 225, 239, 334, 336, 357, 421, 525, 583], "ζ = 1/4": [56, 66, 68, 69, 90, 99, 126, 133, 145, 163, 172, 178, 190, 190, 206, 212, 232, 238, 329, 331, 374, 421, 523, 546], "ζ = 3/8*": [66, 67, 72, 93, 95, 105, 143, 149, 151, 171, 182, 193, 194, 194, 212, 225, 258, 264, 323, 326, 379, 409, 520, 525], "ζ = 1/2": [68, 71, 75, 91, 101, 111, 150, 156, 156, 158, 186, 195, 195, 202, 217, 219, 282, 285, 322, 322, 378, 395, 519, 520]}, "(ζ, ζ, 0)": {"ζ = 0": [0, 0, 0, 56, 56, 95, 95, 105, 111, 113, 151, 161, 186, 186, 186, 214, 227, 246, 336, 338, 338, 418, 526, 606], "ζ = 1/6*": [60, 75, 76, 81, 90, 98, 140, 147, 148, 165, 177, 179, 195, 196, 208, 213, 235, 237, 330, 331, 376, 416, 522, 537], "ζ = 1/4": [65, 93, 94, 94, 97, 106, 144, 160, 176, 183, 188, 197, 204, 206, 213, 221, 257, 260, 328, 330, 376, 392, 519, 519], "ζ = 1/3*": [79, 79, 98, 99, 99, 118, 147, 147, 185, 185, 200, 203, 213, 213, 227, 227, 256, 268, 330, 330, 375, 375, 514, 517], "ζ = 1/2": [68, 71, 75, 91, 101, 111, 150, 156, 156, 158, 186, 195, 195, 202, 217, 219, 282, 285, 322, 322, 378, 395, 519, 520]}, "(0, 0, ζ)": {"ζ = 0": [0, 0, 0, 56, 56, 95, 95, 105, 111, 111, 161, 186, 186, 186, 186, 200, 242, 246, 336, 336, 338, 338, 605, 606], "ζ = 1/8*": [9, 9, 17, 54, 54, 96, 96, 101, 111, 111, 164, 186, 186, 186, 186, 199, 243, 246, 336, 336, 338, 338, 605, 606], "ζ = 1/4*": [19, 19, 34, 50, 50, 92, 98, 98, 109, 109, 170, 186, 186, 186, 186, 196, 243, 246, 336, 336, 338, 338, 606, 606], "ζ = 3/8*": [28, 28, 44, 44, 50, 80, 101, 101, 107, 107, 177, 186, 186, 186, 186, 191, 244, 245, 336, 336, 337, 337, 606, 606], "ζ = 1/2": [36, 36, 36, 36, 65, 65, 105, 105, 105, 105, 184, 184, 186, 186, 186, 186, 245, 245, 337, 337, 337, 337, 606, 606]}}, "density_of_states": {"bin_width_cm-1": 40, "percent_of_modes": [1, 11, 15, 11, 19, 13, 5, 0, 9, 6, 2, 0, 3, 5, 1, 0]}, "mean_frequency_cm-1": 220, "mean_frequency_by_element_cm-1": {"Ca": 190, "Zn": 162, "O": 378, "Se": 150}, "debye_temperature_of_the_mean_frequency_K": 422, "widest_gap_cm-1": 92, "branch_groups": [{"branches": 18, "range_cm-1": [0, 285], "kinetic_energy_percent": {"Se": 33, "Zn": 32, "Ca": 30}}, {"branches": 4, "range_cm-1": [321, 422], "kinetic_energy_percent": {"O": 84, "Ca": 15}}, {"branches": 2, "range_cm-1": [514, 606], "kinetic_energy_percent": {"O": 88, "Zn": 11}}], "zero_point_energy_meV_per_atom": 40.9, "vibrational_free_energy_meV_per_atom": {"50 K": 40, "100 K": 37, "200 K": 21, "298 K": -5, "600 K": -125, "1000 K": -343}, "vibrational_entropy_J_per_K_mol_atoms": {"50 K": 2.9, "100 K": 9.4, "200 K": 21.0, "298 K": 29.5, "600 K": 45.8, "1000 K": 58.3}, "isochoric_heat_capacity_J_per_K_mol_atoms": {"50 K": 5.9, "100 K": 13.2, "200 K": 19.8, "298 K": 22.2, "600 K": 24.2, "1000 K": 24.7}, "isochoric_specific_heat_at_298_K_J_per_g_K": 0.444, "mean_on_site_force_constant_N_per_m": {"Ca": 101, "Zn": 138, "O": 149, "Se": 122}, "rms_displacement_along_one_axis_at_298_K_Å": {"Ca": 0.101, "Zn": 0.103, "O": 0.096, "Se": 0.094}, "rms_displacement_along_one_axis_at_0_K_Å": {"Ca": 0.052, "Zn": 0.047, "O": 0.059, "Se": 0.042}, "rms_displacement_by_axis_at_298_K_Å": {"Ca": {"c": 0.12, "perpendicular to c": 0.09}, "Zn": {"c": 0.095, "perpendicular to c": 0.107}, "O": {"c": 0.093, "perpendicular to c": 0.098}, "Se": {"c": 0.103, "perpendicular to c": 0.089}}}, "structure": {"cell": {"a": 3.862, "c": 11.58}, "sites": [["Ca", "2b", "1/3", "2/3", 0], ["Zn", "2a", 0, 0, 0.2161], ["O", "2a", 0, 0, 0.0522], ["Se", "2b", "1/3", "2/3", 0.3035]], "relaxed_in": "r²SCAN", "starting_structure": "a calculated one, made by putting other elements into a structure from the Materials Project or the Crystallography Open Database and relaxing it with the learned potential PET-OMat"}, "ground_state": {"method": "r²SCAN", "program": "dft", "energy_above_hull_meV_per_atom": 24, "magnetic_order": "none"}, "notes_on_the_results": {"notes": ["The optical frequencies at Γ are without the shift of the longitudinal modes, which takes none above the highest.", "The zone's boundary is listed only where a wave doubles the cell. The softest mode there has 41% of its kinetic energy on Se, 35% on Zn and 17% on Ca, and moves the atoms mostly perpendicular to c."]}, "run_times": {"this_property": ["r²SCAN single point, 9 runs (8 atoms, 192 k-points): 13 to 26 s each on 4 vCPUs (AMD EPYC), summing to 3.2 min.", "r²SCAN single point, 48 runs: from 12 s (16 atoms, 96 k-points) to 42 s (32 atoms, 48 k-points) on 16 vCPUs (AMD EPYC), summing to 20 min.", "r²SCAN DFPT permittivity and Born charges with their ground state (8 atoms, 147 k-points, further k-points of its own for the field's response): 53 s on 4 vCPUs (AMD EPYC).", "phonopy, phonon spectrum and thermal properties from given force constants (8 atoms): 2 s on 4 vCPUs (AMD EPYC).", "phonopy, phonon density of states from given force constants (8 atoms): 2 s on 4 vCPUs (AMD EPYC).", "phonopy, phonon dispersion from given force constants (8 atoms): 2 s on 4 vCPUs (AMD EPYC).", "Together these used 5.7 vCPU-hours."]}}